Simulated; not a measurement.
{"material": "amorphous SiO₂/largely crystalline HfO₂ with an oxide layer of 50% Ba and 50% P", "family": "dipole layers between amorphous silica and largely crystalline hafnia", "design": {"dopant": "P", "codopant": "Ba", "share": 50}, "added_cations_1e14_per_cm2": {"Ba": 3.63, "P": 3.63}, "method": "Learned potentials made this structure. NEP89 quenched the two films, and PET-MAD relaxed them, and then, with every mass set to 25 u, melted the middle of the stack at 5000 K, held it at 3200 K for 4.5 ps, cooled it to 1400 K in 9 ps and then to 100 K, and relaxed it. r²SCAN at 500 eV (PAW, Γ point, dipole correction) then relaxed it for up to 12 steps, towards 0.12 eV/Å. Atoms tagged 0 stayed where the potentials put them, and those tagged 2 moved as one body. The undoped stacks' and crystalline oxides' values were calculated beforehand in the DFT code, with the same PAW files. A threshold shift is the vacuum step of a blank, which is the same stack with a layer of HfO₂, less this stack's. In trials with P alone, no chain of bonds joined the silica to the hafnia in 3 of 16 cells. The shift of such a cell is that of two separate faces with the oxide between them, and not of a bonded gate stack.", "check_against_measurements": "This method missed its check: for six elements, differences between mean shifts were 0.32 V off, where 0.25 was allowed and predicting no change gives 0.44. That supports a large change's direction, and not its size. The other quantities are unchecked. No measured shift was compared for Ba. No measured shift was compared for P.", "limits": "There is no silicon channel, gate metal or fixed charge, and the layer was put at the interface by hand. The potentials have no explicit long-range electrostatics. PET-MAD's energies favour large dipoles more than r²SCAN's do, so it probably exaggerates differences between layers. The slab's free faces can set its gap. The melt's height is fixed by an assumed volume for each oxide, which the added thickness mostly repeats.", "note": "This is one small glass. Its step scatters from glass to glass by 0.6 to 1.2 V, depending on the layer, so only the mean of many is a prediction. A state's shares are as the DFT code divides it among the atoms, and another division would give other shares.", "zero_of_the_shifts": "The blank only adds HfO₂ to HfO₂, which should shift nothing, yet its vacuum step lies 0.26 ± 0.05 V from that of the stack with no layer, for an unknown cause. So the zero of these shifts is unsure by about that much, and those from the blank were mostly more negative than the measured ones.", "threshold_shift_of_all_cells_V": {"mean": -0.84, "standard_error": 0.082, "cells": 128, "mean_from_the_stack_with_no_layer": -0.575}, "r2SCAN": {"vacuum_step_hafnia_less_silica_eV": -0.595, "slab_gap_eV": 4.1, "highest_filled_state_shares": {"O": 0.94, "Si": 0.05, "Hf": 0.0, "Ba": 0.01, "P": 0.0}, "lowest_empty_state_shares": {"O": 0.4, "Si": 0.0, "Hf": 0.6, "Ba": 0.0, "P": 0.0}, "threshold_shift_V": -0.757, "largest_force_left_eV_per_angstrom": 0.074, "dopants": {"Ba": {"effective_coordination_number": 5.75, "oxygen_bond_angstrom": 2.755, "share_of_its_oxygens_on_Si": 0.4, "share_of_its_oxygens_on_Hf": 0.35}, "P": {"effective_coordination_number": 3.83, "oxygen_bond_angstrom": 1.536, "share_of_its_oxygens_on_Si": 0.0, "share_of_its_oxygens_on_Hf": 0.6}}, "Si_O_Si_bridges": 46, "oxygens_on_one_Si": 4, "O_O_bonds": 0}, "structure_from_the_learned_potentials": {"cell_angstrom": [10.5, 10.5, 30.0], "elements": "O O O O Si O O Si O Si O Si O O O O O Si Si O O Si Si Si O Si O O O Si O O O Si Si O O O Si O Si O O Si O Si O O Si O O O O O Si O O O O O O Si O Si Si O O O Si O O Si O O Hf O O O O O Hf O Hf Hf O O O Hf Hf O Hf Hf O O Hf Hf O O O O O O O O O Hf O O Hf Hf O O O O O O O Hf O O O Hf Hf Hf O Hf Hf O O O Hf O O O Hf O O O Hf O Hf O Hf O Ba O P O O O P O O O O O O O O Ba Ba O O P P Ba", "tags": "1110101011001110101010100111111101010000011100000000000110011100111100011122121222121121222221111111221212212122121121211121112222122112211121221111111111111111111111", "positions_angstrom": [[2.801, 5.642, 11.585], [7.778, 8.27, 9.832], [9.697, 1.9, 12.176], [5.884, 2.443, 5.64], [0.787, 1.693, 11.701], [0.564, 1.267, 5.555], [5.974, 1.188, 14.545], [8.22, 1.629, 8.44], [8.881, 6.009, 9.48], [3.982, 5.181, 10.52], [4.979, 0.571, 7.406], [3.121, 4.092, 7.823], [6.766, 9.102, 12.195], [0.558, 9.199, 9.874], [1.29, 7.865, 12.041], [8.508, 2.124, 5.401], [9.362, 9.081, 11.865], [9.2, 8.319, 6.017], [1.564, 8.194, 9.118], [8.0, 7.351, 5.411], [5.596, 1.126, 9.862], [5.835, 0.018, 8.659], [7.92, 8.322, 11.465], [1.862, 1.843, 8.917], [3.276, 1.653, 5.771], [4.442, 7.774, 9.196], [8.314, 1.975, 9.996], [3.206, 4.967, 9.14], [0.051, 5.58, 11.658], [1.388, 6.399, 11.256], [8.423, 4.182, 11.362], [1.237, 6.702, 9.671], [7.012, 6.582, 7.688], [9.012, 5.63, 11.058], [3.934, 6.487, 6.31], [3.071, 8.497, 9.704], [9.583, 1.3, 7.637], [5.411, 6.386, 5.616], [4.66, 1.943, 6.59], [0.157, 7.94, 5.368], [6.974, 6.236, 6.087], [1.088, 0.075, 12.021], [3.177, 1.847, 9.875], [8.393, 2.582, 11.485], [1.915, 0.639, 7.826], [9.534, 1.0, 6.033], [1.792, 3.168, 7.955], [2.84, 7.321, 5.451], [8.152, 7.243, 8.649], [7.395, 0.229, 8.252], [2.162, 9.77, 5.565], [4.149, 7.168, 7.752], [7.429, 4.682, 5.769], [3.195, 5.057, 6.535], [1.643, 8.293, 5.948], [5.122, 3.618, 13.826], [4.866, 6.573, 10.255], [9.048, 9.944, 5.766], [7.467, 2.858, 7.682], [8.216, 6.76, 11.916], [4.774, 3.77, 10.777], [5.747, 2.285, 13.334], [4.41, 3.12, 7.679], [1.981, 0.748, 6.18], [4.558, 2.11, 10.657], [0.697, 1.807, 10.041], [5.466, 9.013, 9.07], [1.742, 2.625, 12.498], [7.337, 3.072, 6.074], [9.196, 7.953, 7.62], [1.437, 8.235, 7.545], [0.441, 9.2, 11.502], [2.003, 0.827, 19.14], [3.577, 5.746, 20.26], [2.201, 0.471, 24.204], [0.448, 6.869, 24.628], [3.415, 0.217, 15.197], [2.204, 9.717, 22.62], [5.214, 0.541, 18.399], [5.702, 9.725, 22.616], [9.2, 0.472, 24.202], [5.701, 7.198, 22.817], [9.009, 9.869, 20.568], [5.701, 0.474, 24.201], [5.465, 3.298, 18.935], [8.646, 4.794, 16.37], [5.701, 1.948, 22.811], [4.976, 0.732, 16.328], [7.452, 8.311, 23.1], [7.452, 4.429, 24.573], [5.7, 5.724, 24.205], [0.452, 3.057, 23.102], [3.952, 4.428, 24.577], [0.363, 3.053, 20.911], [7.356, 7.368, 19.023], [0.754, 2.079, 18.294], [7.524, 7.924, 14.772], [7.693, 8.329, 20.885], [3.994, 0.643, 20.644], [0.436, 9.464, 14.548], [0.451, 4.427, 24.573], [9.202, 7.193, 22.807], [0.433, 9.141, 20.898], [7.454, 6.871, 24.627], [8.601, 10.484, 16.63], [7.452, 3.061, 23.099], [2.201, 7.19, 22.814], [9.764, 3.631, 18.429], [3.95, 8.309, 23.104], [9.383, 4.367, 20.492], [7.451, 9.679, 24.575], [0.45, 9.677, 24.571], [7.471, 3.709, 20.951], [2.201, 1.94, 22.812], [7.41, 0.518, 20.58], [6.016, 6.176, 19.76], [3.949, 6.87, 24.632], [3.931, 2.071, 19.036], [9.202, 1.943, 22.812], [0.977, 1.408, 16.493], [3.838, 3.273, 20.98], [5.571, 4.396, 20.483], [3.95, 3.06, 23.102], [4.106, 7.364, 19.244], [4.033, 8.562, 21.001], [2.328, 9.773, 20.415], [2.2, 5.72, 24.205], [5.7, 4.476, 22.618], [3.95, 1.62, 24.628], [3.952, 9.678, 24.577], [1.619, 10.015, 15.898], [7.45, 1.622, 24.626], [9.198, 9.721, 22.617], [0.252, 9.247, 17.286], [5.654, 10.122, 20.344], [9.202, 4.47, 22.616], [0.451, 1.618, 24.631], [3.865, 2.193, 16.966], [2.038, 4.536, 20.504], [9.791, 0.545, 18.821], [9.201, 5.723, 24.199], [0.396, 5.64, 20.545], [0.452, 8.306, 23.099], [2.203, 4.469, 22.621], [4.401, 9.409, 13.079], [0.239, 5.742, 17.337], [9.461, 4.986, 17.6], [2.177, 3.432, 18.795], [7.192, 2.204, 12.5], [8.652, 5.679, 18.83], [6.412, 7.933, 15.787], [2.826, 8.259, 15.864], [5.869, 9.334, 16.049], [2.606, 8.564, 18.897], [6.877, 7.203, 17.043], [5.746, 8.598, 18.999], [5.076, 7.192, 15.182], [8.75, 8.919, 18.646], [4.69, 1.555, 12.198], [8.469, 0.031, 14.071], [10.152, 6.899, 15.087], [2.879, 5.916, 15.108], [3.976, 6.56, 17.341], [9.471, 9.955, 17.709], [3.605, 6.944, 15.918], [2.783, 3.347, 14.731]]}, "structure_after_r2SCAN": {"cell_angstrom": [10.5, 10.5, 30.0], "elements": "O O O O Si O O Si O Si O Si O O O O O Si Si O O Si Si Si O Si O O O Si O O O Si Si O O O Si O Si O O Si O Si O O Si O O O O O Si O O O O O O Si O Si Si O O O Si O O Si O O Hf O O O O O Hf O Hf Hf O O O Hf Hf O Hf Hf O O Hf Hf O O O O O O O O O Hf O O Hf Hf O O O O O O O Hf O O O Hf Hf Hf O Hf Hf O O O Hf O O O Hf O O O Hf O Hf O Hf O Ba O P O O O P O O O O O O O O Ba Ba O O P P Ba", "tags": "1110101011001110101010100111111101010000011100000000000110011100111100011122121222121121222221111111221212212122121121211121112222122112211121221111111111111111111111", "positions_angstrom": [[2.788, 5.641, 11.565], [7.752, 8.274, 9.803], [9.661, 1.895, 12.153], [5.884, 2.443, 5.64], [0.746, 1.694, 11.661], [0.564, 1.267, 5.555], [5.897, 1.178, 14.477], [8.22, 1.629, 8.44], [8.886, 6.01, 9.466], [3.979, 5.184, 10.518], [4.979, 0.571, 7.406], [3.121, 4.092, 7.823], [6.719, 9.14, 12.108], [0.528, 9.182, 9.871], [1.294, 7.873, 12.014], [8.508, 2.124, 5.401], [9.328, 9.066, 11.831], [9.2, 8.319, 6.017], [1.544, 8.189, 9.121], [8.0, 7.351, 5.411], [5.591, 1.131, 9.85], [5.835, 0.018, 8.659], [7.88, 8.326, 11.433], [1.862, 1.843, 8.917], [3.276, 1.653, 5.771], [4.428, 7.779, 9.194], [8.297, 1.991, 9.987], [3.208, 4.971, 9.134], [0.029, 5.604, 11.663], [1.379, 6.4, 11.248], [8.416, 4.191, 11.36], [1.229, 6.69, 9.659], [7.012, 6.582, 7.688], [8.995, 5.64, 11.046], [3.934, 6.487, 6.31], [3.055, 8.499, 9.699], [9.583, 1.3, 7.637], [5.411, 6.386, 5.616], [4.66, 1.943, 6.59], [0.157, 7.94, 5.368], [6.974, 6.236, 6.087], [1.081, 0.089, 11.96], [3.17, 1.836, 9.865], [8.358, 2.594, 11.476], [1.915, 0.639, 7.826], [9.534, 1.0, 6.033], [1.792, 3.168, 7.955], [2.84, 7.321, 5.451], [8.152, 7.243, 8.649], [7.395, 0.229, 8.252], [2.162, 9.77, 5.565], [4.149, 7.168, 7.752], [7.429, 4.682, 5.769], [3.195, 5.057, 6.535], [1.643, 8.293, 5.948], [5.052, 3.629, 13.783], [4.858, 6.581, 10.248], [9.048, 9.944, 5.766], [7.467, 2.858, 7.682], [8.175, 6.765, 11.88], [4.78, 3.773, 10.744], [5.679, 2.299, 13.296], [4.41, 3.12, 7.679], [1.981, 0.748, 6.18], [4.551, 2.118, 10.636], [0.669, 1.814, 10.004], [5.448, 9.017, 9.056], [1.706, 2.646, 12.427], [7.337, 3.072, 6.074], [9.196, 7.953, 7.62], [1.437, 8.235, 7.545], [0.413, 9.2, 11.509], [1.781, 0.609, 18.89], [3.346, 5.527, 19.941], [1.966, 0.222, 23.907], [0.214, 6.62, 24.331], [3.273, 0.11, 14.973], [1.97, 9.468, 22.322], [5.019, 0.322, 18.178], [5.467, 9.476, 22.319], [8.966, 0.223, 23.905], [5.467, 6.949, 22.52], [8.783, 9.624, 20.29], [5.466, 0.225, 23.903], [5.255, 3.059, 18.673], [8.502, 4.695, 16.067], [5.466, 1.699, 22.513], [4.839, 0.578, 16.149], [7.218, 8.062, 22.803], [7.217, 4.18, 24.276], [5.466, 5.475, 23.908], [0.218, 2.808, 22.805], [3.718, 4.179, 24.279], [0.112, 2.807, 20.566], [7.124, 7.156, 18.715], [0.519, 1.892, 18.099], [7.378, 7.769, 14.5], [7.453, 8.084, 20.586], [3.77, 0.393, 20.402], [0.318, 9.403, 14.287], [0.217, 4.178, 24.276], [8.967, 6.944, 22.51], [0.209, 8.888, 20.611], [7.22, 6.622, 24.33], [8.356, 10.312, 16.437], [7.218, 2.812, 22.802], [1.967, 6.941, 22.517], [9.558, 3.458, 18.11], [3.716, 8.06, 22.807], [9.152, 4.16, 20.19], [7.217, 9.43, 24.278], [0.215, 9.428, 24.273], [7.247, 3.502, 20.652], [1.967, 1.691, 22.515], [7.188, 0.266, 20.323], [5.785, 5.93, 19.384], [3.715, 6.621, 24.335], [3.708, 1.847, 18.823], [8.968, 1.694, 22.515], [0.77, 1.268, 16.282], [3.608, 3.049, 20.689], [5.351, 4.186, 20.187], [3.716, 2.811, 22.804], [3.877, 7.143, 18.916], [3.797, 8.302, 20.696], [2.099, 9.529, 20.123], [1.966, 5.471, 23.908], [5.466, 4.227, 22.321], [3.716, 1.371, 24.331], [3.718, 9.429, 24.28], [1.47, 9.915, 15.666], [7.216, 1.372, 24.328], [8.964, 9.472, 22.32], [0.038, 9.072, 16.977], [5.431, 9.87, 20.085], [8.968, 4.221, 22.319], [0.217, 1.369, 24.334], [3.664, 1.992, 16.764], [1.822, 4.327, 20.229], [9.584, 0.317, 18.591], [8.966, 5.474, 23.902], [0.172, 5.411, 20.302], [0.218, 8.057, 22.802], [1.969, 4.22, 22.324], [4.26, 9.367, 12.919], [0.098, 5.572, 17.076], [9.303, 4.837, 17.312], [1.966, 3.218, 18.524], [7.132, 2.227, 12.458], [8.48, 5.515, 18.536], [6.237, 7.775, 15.473], [2.686, 8.165, 15.594], [5.696, 9.185, 15.708], [2.393, 8.366, 18.571], [6.655, 7.036, 16.736], [5.512, 8.376, 18.699], [4.896, 7.058, 14.854], [8.561, 8.677, 18.357], [4.646, 1.554, 12.163], [8.328, 0.04, 13.938], [9.969, 6.812, 14.843], [2.664, 5.861, 14.731], [3.772, 6.367, 16.99], [9.267, 9.75, 17.461], [3.421, 6.829, 15.584], [2.675, 3.276, 14.696]]}, "run_times": ["melt and quench of 2 cells with the learned potential PET-MAD, 64 runs (166 atoms): 2,567 to 7,205 s each on 4 vCPUs (AMD EPYC, Intel Xeon).", "r²SCAN relaxation, 128 runs (166 atoms): 124 to 1,775 s each on 16 vCPUs (AMD EPYC, Intel Xeon).", "HSE06 single point, 4 runs (166 atoms): 391 to 830 s each on 16 vCPUs (AMD EPYC)."]}